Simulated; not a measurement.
{"formula": "Pd8Pt2Ga", "space_group": "C2/m", "property": "Bader charges", "method": {"name": "r²SCAN, with Bader's analysis of the density", "program": "our DFT code", "known_error": "In our tests on over 100 crystals, our DFT code's and VASP's mean charges of an element differed by 0.01 e in the median, and by about 0.3 e at most, in perchlorates, where our DFT code's match a calculation with all the electrons."}, "notes": ["Sites are numbered by element in the order of the structure's list, and are given only where an element's atoms differ by 0.05 e or more.", "A Bader charge is not an oxidation state: in a salt it's usually smaller, and in an alloy it also counts how the atoms share the space.", "Our own script averages the atoms' charges, and gives any maximum of the density on a bond between two like atoms of a non-metal or metalloid to those atoms.", "Electrons between the atoms, as in an electride, count as an atom's unless the density has a maximum there.", "The values leave out spin–orbit coupling."], "values": {"mean_charges_e": {"Pd": -0.05, "Pt": -0.19, "Ga": 0.74}, "charges_of_unlike_sites_e": {"Pd1": -0.02, "Pd2": -0.02, "Pd3": -0.06, "Pd4": -0.09}, "mean_basin_volumes_Å3": {"Pd": 14.8, "Pt": 16.6, "Ga": 11.6}}, "structure": {"cell": {"a": 14.055, "b": 3.919, "c": 6.141, "beta": 105.14}, "sites": [["Pd", "4i", 0.0893, 0, 0.4444], ["Pd", "4i", 0.1802, 0, 0.9077], ["Pd", "4i", 0.366, 0, 0.8251], ["Pd", "4i", 0.4557, 0, 0.2699], ["Pt", "4i", 0.2751, 0, 0.3679], ["Ga", "2a", 0, 0, 0]], "relaxed_in": "r²SCAN", "starting_structure": "a calculated one from the Alexandria database"}, "ground_state": {"method": "r²SCAN", "program": "our DFT code", "energy_above_hull_meV_per_atom": 10, "magnetic_order": "none"}, "run_times": {"this_property": ["Our DFT code, r²SCAN single point with Bader charges (11 atoms, 600 k-points): 20 s on 16 vCPUs (AMD EPYC)."]}}